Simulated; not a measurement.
{"formula": "BaYCuTe2S", "space_group": "Cmcm", "property": "infrared spectrum", "method": {"name": "r²SCAN+rVV10, from the harmonic vibrations at Γ and the Born charges, with the response to a field in r²SCAN", "program": "dft", "known_error": "In our tests of r²SCAN on 200 measured infrared and Raman lines of 41 crystals, half of the frequencies were within 1.6% and nine in ten within 7%, soft ones worst, but no intensity was compared with a measurement."}, "notes": ["By symmetry, the optical modes are 5Ag + 4B1g + B2g + 5B3g, seen in Raman spectra alone; 6B1u + 6B2u + 4B3u, seen in infrared spectra alone; and 2Au, seen in neither.", "Only a few kinds of bond are examined in naming a mode's motion, so it may also stretch others.", "The lines are at their harmonic, transverse frequencies. Stability away from Γ wasn't calculated. Intensities are areas, averaged over directions and for a mole of the formula as it's written. A relative one has the largest as 100, and is null where symmetry forbids the line. Brackets give the direction of the field that is absorbed. Only the main shares of the kinetic energy are given.", "The values leave out spin–orbit coupling.", "The remaining notes are on the crystal's structure and ground state.", "r²SCAN+rVV10 puts Cu's and Ag's filled d levels too high, so such a compound's gap is typically 0.6 to 1.1 eV too narrow, and can close.", "With spin–orbit coupling a gap in r²SCAN+rVV10 is usually too narrow, so it needn't be nearer the real one than the gap without."], "structure": {"cell": {"a": 4.253, "b": 14.665, "c": 10.612}, "sites": [["Ba", "4c", 0, 0.2783, 0.25], ["Y", "4a", 0, 0, 0], ["Cu", "4c", 0, 0.5241, 0.25], ["Te", "8f", 0, 0.3586, 0.5625], ["S", "4c", 0, 0.9431, 0.25]], "relaxed_in": "r²SCAN+rVV10", "starting_structure": "a calculated one from the Open Quantum Materials Database"}, "values": {"infrared_active_lines": 16, "strongest_line_cm-1": 234, "its_intensity_km_per_mol": 459, "total_intensity_km_per_mol": 1578, "highest_polar_longitudinal_frequency_cm-1": 275, "lines": [{"frequency_cm-1": 55, "symmetry": "Au", "relative_intensity": null, "raman_active": false, "kinetic_energy": "Te 75%, Y 25%"}, {"frequency_cm-1": 56, "symmetry": "B1g", "relative_intensity": null, "raman_active": true, "kinetic_energy": "Cu 80%"}, {"frequency_cm-1": 57, "symmetry": "B3u (∥ a)", "relative_intensity": 0, "raman_active": false, "kinetic_energy": "Cu 84%"}, {"frequency_cm-1": 64, "symmetry": "B1g", "relative_intensity": null, "raman_active": true, "kinetic_energy": "Ba 71%, Cu 16%"}, {"frequency_cm-1": 65, "symmetry": "B1u (∥ c)", "relative_intensity": 0, "raman_active": false, "kinetic_energy": "Te 64%, Y 22%"}, {"frequency_cm-1": 70, "symmetry": "Ag", "relative_intensity": null, "raman_active": true, "kinetic_energy": "Ba 68%, Cu 19%"}, {"frequency_cm-1": 73, "symmetry": "B3g", "relative_intensity": null, "raman_active": true, "kinetic_energy": "Te 44%, Cu 36%, Ba 20%"}, {"frequency_cm-1": 82, "symmetry": "B3u (∥ a)", "relative_intensity": 4, "raman_active": false, "kinetic_energy": "Ba 72%, Te 16%"}, {"frequency_cm-1": 83, "symmetry": "Ag", "relative_intensity": null, "raman_active": true, "kinetic_energy": "Te 45%, Cu 31%, Ba 22%"}, {"frequency_cm-1": 87, "symmetry": "B1u (∥ c)", "relative_intensity": 3, "raman_active": false, "kinetic_energy": "Y 61%, Ba 18%"}, {"frequency_cm-1": 89, "symmetry": "B2u (∥ b)", "relative_intensity": 5, "raman_active": false, "kinetic_energy": "Te 44%, Cu 38%"}, {"frequency_cm-1": 95, "symmetry": "B3g", "relative_intensity": null, "raman_active": true, "kinetic_energy": "Ba 61%, Te 34%"}, {"frequency_cm-1": 97, "symmetry": "B2u (∥ b)", "relative_intensity": 21, "raman_active": false, "kinetic_energy": "Ba 58%, Te 33%"}, {"frequency_cm-1": 100, "symmetry": "B2g", "relative_intensity": null, "raman_active": true, "kinetic_energy": "Te 100%"}, {"frequency_cm-1": 102, "symmetry": "B1u (∥ c)", "relative_intensity": 17, "raman_active": false, "kinetic_energy": "Ba 48%, Cu 24%, Te 16%"}, {"frequency_cm-1": 106, "symmetry": "B1g", "relative_intensity": null, "raman_active": true, "kinetic_energy": "Te 85%"}, {"frequency_cm-1": 118, "symmetry": "B3g", "relative_intensity": null, "raman_active": true, "kinetic_energy": "Te 64%, Ba 17%, Cu 17%"}, {"frequency_cm-1": 129, "symmetry": "Ag", "relative_intensity": null, "raman_active": true, "kinetic_energy": "Te 88%"}, {"frequency_cm-1": 130, "symmetry": "B2u (∥ b)", "relative_intensity": 2, "raman_active": false, "kinetic_energy": "Y 38%, Cu 30%, Te 29%"}, {"frequency_cm-1": 139, "symmetry": "B1u (∥ c)", "relative_intensity": 23, "raman_active": false, "kinetic_energy": "Cu 51%, Te 38%"}, {"frequency_cm-1": 142, "symmetry": "Au", "relative_intensity": null, "raman_active": false, "kinetic_energy": "Y 75%, Te 25%"}, {"frequency_cm-1": 142, "symmetry": "B3u (∥ a)", "relative_intensity": 58, "raman_active": false, "kinetic_energy": "Y 67%, Te 30%"}, {"frequency_cm-1": 150, "symmetry": "B3g", "relative_intensity": null, "raman_active": true, "kinetic_energy": "Te 56%, Cu 43%"}, {"frequency_cm-1": 151, "symmetry": "Ag", "relative_intensity": null, "raman_active": true, "kinetic_energy": "Te 53%, Cu 45%"}, {"frequency_cm-1": 165, "symmetry": "B2u (∥ b)", "relative_intensity": 0, "raman_active": false, "kinetic_energy": "Y 47%, Te 25%, Cu 15%"}, {"frequency_cm-1": 181, "symmetry": "B1u (∥ c)", "relative_intensity": 6, "raman_active": false, "kinetic_energy": "Y 73%, Te 23%"}, {"frequency_cm-1": 188, "symmetry": "B2u (∥ b)", "relative_intensity": 19, "raman_active": false, "kinetic_energy": "Y 74%, Te 24%"}, {"frequency_cm-1": 195, "symmetry": "B1g", "relative_intensity": null, "raman_active": true, "kinetic_energy": "S 95%", "motion": "stretches Cu–S"}, {"frequency_cm-1": 199, "symmetry": "B3u (∥ a)", "relative_intensity": 50, "raman_active": false, "kinetic_energy": "S 91%", "motion": "stretches Cu–S"}, {"frequency_cm-1": 217, "symmetry": "Ag", "relative_intensity": null, "raman_active": true, "kinetic_energy": "S 93%"}, {"frequency_cm-1": 221, "symmetry": "B2u (∥ b)", "relative_intensity": 35, "raman_active": false, "kinetic_energy": "S 83%"}, {"frequency_cm-1": 234, "symmetry": "B1u (∥ c)", "relative_intensity": 100, "raman_active": false, "kinetic_energy": "S 86%"}, {"frequency_cm-1": 274, "symmetry": "B3g", "relative_intensity": null, "raman_active": true, "kinetic_energy": "S 98%"}]}, "ground_state": {"method": "r²SCAN+rVV10", "program": "dft", "energy_above_hull_meV_per_atom": 14, "magnetic_order": "none"}, "notes_on_the_results": {"notes": ["The Born charges, as means over directions and each element's atoms, are 2.90 for Ba, 3.76 for Y, 0.55 for Cu, −2.32 for Te and −2.56 for S. A line's dipole needn't follow from the mean Born charges, since their principal values run from 2.36 to 3.56 for Ba, from 2.47 to 4.43 for Y, from −2.60 to −1.81 for Te and from −3.43 to −2.03 for S."]}, "run_times": {"this_property": ["r²SCAN+rVV10 finite-difference Γ-point phonons with their ground state (12 atoms, 80 k-points): 68 s on 16 vCPUs (AMD EPYC).", "r²SCAN DFPT permittivity and Born charges with their ground state (12 atoms, 80 k-points, 240-point k-mesh for the density and further k-points of its own for the field's response): 2.1 min on 16 vCPUs (AMD EPYC).", "Together these used 51 vCPU-minutes."]}}